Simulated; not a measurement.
{"step": "Si–O + H₂ → Si–H + H–O", "site": "one of the stack's own Si–O bonds", "place": "0.5 Å into the Si from interface 1, Si(001) under SiO₂", "stack": "SiO₂ on Si(001)", "series": ["the reactions of one bond (at Si127–O239, one of the stack's own Si–O bonds) in a stack of SiO₂ on Si(001), by the reagent", "the step X–Y + H₂ → X–H + H–Y (X and Y are the bond's own atoms), at the bonds of one interface in a stack of SiO₂ on Si(001), at interface 1, Si(001) under SiO₂"], "model": "The clean cell has 258 atoms and is 12.2 × 12.2 Å in the plane. It repeats 18 Å of Si and 12 Å of amorphous SiO₂, with no vacuum. In the plane the Si has r²SCAN's lattice constant (a = 5.444 Å). The film is one small, fully bonded network of about 2.3 g/cm³, which stands in for the glass. The channel's atoms with one, two and three bonds to O number 2, 6 and 2 at interface 1, and 4, 5 and 2 at interface 2. The cell is one of 48 networks that were annealed by switching bonds under a model of springs, with six H atoms on chosen sorts of site. The learned potential PET-MAD relaxed the lowest, and r²SCAN chose among eight for a low energy, a clean gap, a small field in the channel and a usual density. The cell was aged until 47 anneals and pushes with PET-MAD proposed nothing that r²SCAN put 0.01 eV lower. r²SCAN then relaxed its atoms and its period. A real interface has many local structures, and this is only one.", "method": "Plane-wave PAW DFT in our DFT code, with waves that fade out about a cutoff of 510 eV and end at 561, the one k-point (¼, ¼, ¼) and 0.01 eV of Gaussian smearing. A model of springs sketched routes for this step, with its possible partners and the sides from which they meet. A learned potential followed those, and proposed 2 routes. The meta-GGA r²SCAN took a single point at each one's top, and relaxed the ends of each, with all atoms free in a fixed lattice. It ran a climbing-image nudged elastic band of five inner images on 1 of them. That path dipped under an end, so it was run again from the dip. The screened hybrid HSE06 then relaxed that route's ends and band again. The values in the double range-separated hybrid HISS are single points on HSE06's structures. The values in r²SCAN+rVV10 and the GGA RPBE are single points on r²SCAN's structures. The periodic images of each stage's fitted dipole are removed by this study's own model of layered dielectrics. Every functional's start, top and end were solved with a search for lower electronic states. This is one step at one site of one model, and another mechanism can be lower. The energies have no vibrations, tunnelling or temperature.", "known_errors": "Against 10 measured activation energies of H₂'s reaction with dangling bonds and of the H's loss, with zero-point terms, HSE06 was 0.35 eV off on average (16% of their size). That missed our marks, but beat predicting no change between like cases. The others' mean misses were: HISS 0.36 eV (17%), r²SCAN 0.39 eV (18%). At the Si and Ge of a channel, its barriers counted from H₂ in the gas were on average 0.33 eV too low (21%), and its energies to free an H atom 0.48 eV too high (18%). Some of the measured barriers count from H₂ dissolved in the oxide, which could move that first error by 0.1 eV (6%) either way. Those are all in Si, SiGe, SiC or SiO₂, and no other material's, passivant's or step's energy was checked. In 162 cases drawn at random, a wider search from another seed found a top over 0.1 eV lower in r²SCAN for 11, by up to 1.05 eV (65% of its barrier). In 124 cases, VASP's r²SCAN barrier on the same structures differed by 0.01 eV on average (0.9%).", "conventions": "The reaction energy is the end's less the start's. Each is this route's own local minimum, with the reactants or the products side by side, and their lowest form can lie well under it. Atoms keep their numbers in the clean stack, but for added ones and the site's own H, which follow those, and z runs across the layers. Each near atom is given in one periodic image, so a bond may cross the cell's edge. An IAO charge is an atom's charge in our DFT code's intrinsic atomic orbitals.", "bonds_in_HSE06": {"broken": ["Si127–O239", "H259–H260"], "formed": ["Si127–H259", "O239–H260"]}, "barrier_eV": {"HSE06": 2.06, "HISS": 2.25, "r²SCAN": 2.1, "r²SCAN+rVV10": 2.09, "RPBE": 1.96}, "reverse_barrier_eV": {"HSE06": 1.09, "HISS": 1.21, "r²SCAN": 1.09, "r²SCAN+rVV10": 1.1, "RPBE": 0.99}, "reaction_energy_eV": {"HSE06": 0.97, "HISS": 1.04, "r²SCAN": 1.01, "r²SCAN+rVV10": 0.99, "RPBE": 0.98}, "eV over the neutral site alone and H₂ in the gas": {"start": {"HSE06": 0.16, "HISS": 0.12, "r²SCAN": 0.11, "r²SCAN+rVV10": 0.02, "RPBE": 0.41}, "top": {"HSE06": 2.22, "HISS": 2.36, "r²SCAN": 2.21, "r²SCAN+rVV10": 2.1, "RPBE": 2.37}, "end": {"HSE06": 1.13, "HISS": 1.16, "r²SCAN": 1.12, "r²SCAN+rVV10": 1.01, "RPBE": 1.39}}, "agreement_of_the_functionals": {"spread_of_the_barrier": "0.29 eV, or 14% of HSE06's barrier", "all_give_the_reaction_energy_one_sign": true}, "paths": {"HSE06": {"distance_along_it_angstrom": [0.0, 1.1, 2.24, 3.31, 4.44, 5.51, 6.51], "uncorrected_energy_eV": [0.0, 0.21, 2.06, 1.77, 1.3, 1.03, 0.97], "lengths_angstrom": {"Si127–O239": [1.65, 1.65, 1.84, 2.25, 2.71, 2.89, 2.81], "Si127–H259": [3.27, 2.61, 1.74, 1.52, 1.49, 1.48, 1.47], "O239–H260": [2.47, 2.07, 1.1, 0.96, 0.96, 0.96, 0.97], "H259–H260": [0.74, 0.75, 1.18, 1.73, 1.73, 2.24, 3.02]}}, "r²SCAN": {"distance_along_it_angstrom": [0.0, 0.32, 1.43, 2.34, 3.69, 5.24, 6.42], "uncorrected_energy_eV": [0.0, 0.01, 0.42, 2.1, 1.71, 1.09, 1.01], "lengths_angstrom": {"Si127–O239": [1.66, 1.66, 1.66, 1.85, 2.46, 2.88, 2.83], "Si127–H259": [3.27, 3.14, 2.39, 1.72, 1.51, 1.48, 1.48], "O239–H260": [2.46, 2.36, 1.93, 1.09, 0.96, 0.96, 0.97], "H259–H260": [0.74, 0.74, 0.75, 1.2, 1.73, 2.09, 3.03]}}}, "hydrogen's_vibrations_in_r²SCAN": {"moving_atoms_with_all_others_held": ["H259", "H260"], "harmonic_modes_per_cm": {"start": [244, 313, 330, 378, 461, 4402], "top": ["972i", 527, 1040, 1042, 1522, 2043], "end": [488, 554, 806, 902, 2210, 3540], "H₂ in the gas": [4437]}, "zero_point_energy_to_add_eV": {"barrier": {"H": 0.003, "D": 0.002}, "top_over_H₂_in_the_gas": {"H": 0.11, "D": 0.08}, "reverse_barrier": {"H": -0.144, "D": -0.102}, "reaction_energy": {"H": 0.147, "D": 0.104}}}, "rates": {"about": "Estimates as (kT/h) exp(−barrier/kT), with any zero-point term above, and with no entropy or tunnelling. They are for atoms that already lie as at that end, so the supply of a reactant isn't in them. A barrier under 0.15 eV has none, nor has a path with no top between its ends, or an end that is held or that lies over a dip. The isotope ratio is from the harmonic partition functions of the modes above. An error of 0.1 eV is a factor of 18 at 125 °C, and of 6 at 400 °C.", "forward at 125 °C": {"log10_per_second": {"HSE06": -13.2, "HISS": -15.6, "r²SCAN": -13.7, "r²SCAN+rVV10": -13.6, "RPBE": -11.9}, "spread_in_decades": 3.7, "rate_over_that_with_D_for_every_moving_H": 2.0}, "forward at 400 °C": {"log10_per_second": {"HSE06": -2.3, "HISS": -3.7, "r²SCAN": -2.6, "r²SCAN+rVV10": -2.5, "RPBE": -1.5}, "spread_in_decades": 2.2, "rate_over_that_with_D_for_every_moving_H": 2.0}, "reverse at 125 °C": {"log10_per_second": {"HSE06": 0.9, "HISS": -0.6, "r²SCAN": 0.9, "r²SCAN+rVV10": 0.8, "RPBE": 2.2}, "spread_in_decades": 2.8, "rate_over_that_with_D_for_every_moving_H": 4.1}, "reverse at 400 °C": {"log10_per_second": {"HSE06": 6.1, "HISS": 5.2, "r²SCAN": 6.1, "r²SCAN+rVV10": 6.0, "RPBE": 6.8}, "spread_in_decades": 1.6, "rate_over_that_with_D_for_every_moving_H": 2.5}}, "electrons_in_HSE06": {"gap of Si, eV": 1.13, "start": {"iao_charges": {"H259": 0.01, "H260": 0.0, "Si127": 0.59, "O239": -0.9}}, "top": {"iao_charges": {"H259": -0.25, "H260": 0.35, "Si127": 0.46, "O239": -0.82}}, "end": {"iao_charges": {"H259": -0.07, "H260": 0.4, "Si127": 0.16, "O239": -0.86}}}, "ends_in_HSE06": {"start": [{"atom": "H259", "bonds_angstrom": {"H260": 0.744}}, {"atom": "H260", "bonds_angstrom": {"H259": 0.744}}, {"atom": "Si127", "bonds_angstrom": {"O239": 1.653, "Si117": 2.353, "Si116": 2.357, "Si124": 2.471}, "bond_angles_degrees": [103.9, 106.5, 107.6, 108.9, 113.2, 116.5]}, {"atom": "O239", "bonds_angstrom": {"Si172": 1.619, "Si127": 1.653}, "bond_angles_degrees": [142.7]}], "end": [{"atom": "H259", "bonds_angstrom": {"Si127": 1.474}}, {"atom": "H260", "bonds_angstrom": {"O239": 0.966}}, {"atom": "Si127", "bonds_angstrom": {"H259": 1.474, "Si116": 2.351, "Si117": 2.369, "Si124": 2.376}, "bond_angles_degrees": [99.4, 105.0, 108.3, 110.9, 112.1, 120.7]}, {"atom": "O239", "bonds_angstrom": {"H260": 0.966, "Si172": 1.624}, "bond_angles_degrees": [116.3]}]}, "near_atoms_in_HSE06_angstrom": {"start": {"H260": [0.39, 1.38, 0.23], "O239": [-0.6, -0.81, -0.39], "H259": [0.53, 2.1, 0.14], "Si127": [-1.03, -0.03, -1.78], "Si172": [-0.43, -2.28, 0.27], "O255": [0.38, -2.11, 1.65], "O199": [1.23, 0.21, 2.62], "H133": [2.67, 1.36, -0.66], "Si117": [0.92, 0.12, -3.1], "Si128": [2.85, 0.47, -1.83], "Si124": [-1.94, 2.25, -1.54], "O195": [0.39, -3.33, -0.63], "O176": [-3.14, 1.05, 1.3], "O231": [-1.91, -2.9, 0.43], "O181": [3.29, -1.01, -1.3], "O221": [0.56, 2.73, 2.64], "Si162": [1.65, 1.66, 3.17], "Si148": [-2.85, 2.54, 0.68], "Si116": [-2.69, -1.18, -3.01], "O232": [-1.81, 3.31, 1.66], "Si145": [-0.92, 3.25, 3.01], "Si118": [-0.32, 3.6, -2.78], "O216": [1.75, 4.33, -0.11], "Si126": [0.48, -4.36, -1.89], "Si108": [0.37, 1.97, -4.37], "Si130": [3.8, -2.51, -1.66], "O197": [3.88, -3.13, -0.16], "Si120": [2.26, -3.55, -3.11], "Si129": [1.42, 4.78, -1.65], "Si103": [-3.32, 0.6, -4.41]}, "top, those over 0.1 Å from the start": {"H260": [0.0, 0.0, 0.0], "O239": [-0.55, -0.91, -0.28], "H259": [0.08, 1.06, -0.52], "Si127": [-0.9, 0.21, -1.69], "Si172": [-0.4, -2.44, 0.36], "O255": [0.41, -2.22, 1.74], "Si124": [-2.0, 2.37, -1.59], "O195": [0.44, -3.42, -0.57], "O221": [0.53, 2.66, 2.57], "Si116": [-2.58, -1.11, -2.89]}, "end, those over 0.1 Å from the start": {"H260": [1.52, -1.45, -0.46], "O239": [0.58, -1.63, -0.59], "H259": [-1.2, -0.14, -0.34], "Si127": [-1.18, 0.22, -1.77], "Si172": [-0.09, -2.72, 0.41], "O255": [0.48, -2.4, 1.89], "O199": [1.3, 0.1, 2.57], "Si117": [0.84, 0.16, -3.01], "Si124": [-2.03, 2.43, -1.63], "O195": [0.36, -4.15, -0.17], "O231": [-1.72, -2.71, 0.3], "O221": [0.53, 2.6, 2.55], "Si162": [1.66, 1.58, 3.11], "Si116": [-2.69, -1.07, -3.03], "Si126": [0.51, -4.54, -1.75], "Si120": [2.2, -3.53, -2.99], "Si129": [1.5, 4.58, -1.72]}}, "run_times": ["r²SCAN relaxation in our DFT code (258 atoms): 66 s on 16 vCPUs (AMD EPYC).", "r²SCAN single point with a search for lower states in our DFT code, 4 runs (258 to 260 atoms): 119 to 320 s each on 16 vCPUs (AMD EPYC, Intel Xeon).", "sketches of the reaction's routes from a model of springs: 5 s on 2 vCPUs (AMD EPYC).", "searches for saddles and their ends with a learned potential, and not DFT (260 atoms): 29 s on one shared H100.", "r²SCAN single point in our DFT code, 2 runs (260 atoms): 61 to 63 s each on 16 vCPUs (Intel Xeon).", "r²SCAN relaxation of a reaction's end in our DFT code, 6 runs (260 atoms): 72 to 211 s each on 16 vCPUs (AMD EPYC, AMD EPYC 9755, Intel Xeon, Intel Xeon 6975P-C).", "r²SCAN elastic band in our DFT code, 2 runs (260 atoms): 1,029 to 1,202 s each on 16 vCPUs (AMD EPYC, Intel Xeon).", "HSE06 relaxation in our DFT code (258 atoms): 20 s on one H100.", "HSE06 single point with a search for lower states in our DFT code (258 atoms): 34 s on one H200.", "HSE06 relaxation of a reaction's end in our DFT code, 2 runs (260 atoms): 344 to 565 s each on 16 vCPUs (Intel Xeon).", "HSE06 elastic band in our DFT code (260 atoms): 4,131 s on 32 vCPUs (Intel Xeon).", "HSE06 single point with a search for lower states in our DFT code, 3 runs (260 atoms): 34 s each on one H100.", "HISS single point with a search for lower states in our DFT code, 3 runs (260 atoms): 48 to 49 s each on one H100.", "HISS single point with a search for lower states in our DFT code (258 atoms): 60 s on one H200.", "RPBE single point with a search for lower states in our DFT code, 4 runs (258 to 260 atoms): 65 to 226 s each on 16 vCPUs (AMD EPYC, Intel Xeon, Intel Xeon 6975P-C).", "r²SCAN+rVV10 single point with a search for lower states in our DFT code, 4 runs (258 to 260 atoms): 100 to 249 s each on 16 vCPUs (AMD EPYC, Intel Xeon, Intel Xeon 6975P-C).", "r²SCAN displacements of hydrogen in our DFT code, 3 runs (260 atoms): 304 to 370 s each on 16 vCPUs (AMD EPYC, Intel Xeon)."]}